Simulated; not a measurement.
{"film": "amorphous InGaZnO₄ (cooled at 3 K/ps)", "defect": "an oxygen vacancy", "method": "Plane-wave PAW DFT in VASP 6.6.1, with the potentials In_d, Ga_d_GW, Zn, O and H, at 450 eV, in a periodic amorphous cell of about 72 metal atoms, made self-consistent at the one k-point (¼, ¼, ¼). Each run begins with a rough one in PBEsol, which in a charged cell gives a BRMIX warning, as it starts from neutral atoms. Every run is a single point at a structure that r²SCAN relaxed in our DFT code, in a cell that a learned potential had quenched. A defect's structure is a minimum from a search about one site. It needn't be the lowest there, nor its charge the stable one. The cell has one defect for about 100 O, and a uniform background cancels any charge. Its O are matched to the perfect film's by the least movement, which also names any vacant site, and a distance from the defect is from the nearest of that site and its H. r²SCAN and LAK are meta-GGAs, and HSE06 is a screened hybrid. A shift is a core electron's binding energy, as XPS sees it, less its element's mean in the perfect cell. An initial-state shift has no hole, and is that of the depth of r²SCAN's 1s level, for the metals too. A shift with the hole comes from the cost in total energy of taking an electron from one atom's O 1s, In 3d, Ga 2p or Zn 2p shell and out of the cell, while the valence electrons relax, without spin, and the atoms and the other core electrons are held. That cost less the 1s level's depth is set against its mean over eight O, or two atoms of that metal, drawn at random from the perfect cell, and the difference is added to the initial-state shift. A defect's cell is aligned with the perfect one on the levels of the half of the atoms that lie furthest from the defect. The atoms described are any hydroxyl's O, the nearest metal to any H on metal and, where electrons are trapped, the nearby metal or pair of metals whose spheres gain most s electrons in r²SCAN. Beside an H, those must also match the metals that hold the electrons in our DFT code. If that leaves no O or no metal, the most changed one is added, which is that within 4 Å whose 1s level the defect moves most, up or down. In, Ga and Zn count as bonded to O within 2.65, 2.35 and 2.5 Å, and to H within 2.45, 2.2 and 2.25, and H to O within 1.3.", "film's_making": "The film is modelled by 8 cubic, periodic and stoichiometric cells of 168 atoms, with no surface and no hydrogen of their own. A learned potential cooled each from a melt, at 3 K/ps from 1,900 to 700 K, at no pressure. r²SCAN relaxed the cells to zero pressure, though a cube keeps a shear stress of about 1 GPa, and aged them: it put a vacancy (neutral, and +2) or a proton at each O, or a hydride beside each metal atom, relaxed, undid that and relaxed again, and kept any form that was over 0.04 eV lower with no O–O or metal–metal bond. A wider search can still find lower ones. A sputtered or ALD film isn't made so, and its structure may differ.", "known_errors": "An initial-state shift can have the wrong sign beside a defect: in our first 450 or so defects, r²SCAN's hole added 0.4 to 1.0 eV at a hydroxyl, and took 0.3 to 1.0 eV from a metal with trapped electrons, 0.2 ± 0.1 from a hydride's metal and 0.1 ± 0.2 from an O beside a vacancy. Beside a charged defect that was alone, with no free carriers, the shifts would be roughly 0.2 eV higher for each positive charge and lower for each negative one, which can be 100% of them, and that isn't added. The few drawn atoms leave the zero of the shifts with a hole unsure by about 0.04 eV, or 8% of a shift of 0.5 eV. In five defects' cells, a cutoff of 600 eV or four k-points moved r²SCAN's shifts by at most 0.01 eV, or 2% of their mean size. Between gases, such shifts were within about 5% of those of PySCF with all electrons, though each metal had only two or three gases. No larger cell was tried, and no second code has repeated a film.", "lab_check": "Against hydroxyls' measured O 1s shifts in eight crystalline hydroxides and oxyhydroxides, r²SCAN's were 14% (0.16 eV) off on average, mostly too small, which passes our bar of 25%. LAK's and HSE06's were 12% off. In amorphous InGaZnO₄, ZnGa₂O₄ and ZnAl₂O₄, seven separations of O 1s from a metal's line, less the same in that metal's own oxide, were 92% (0.23 eV) off in r²SCAN, which misses that bar, though the sources themselves scatter by 0.1 to 0.3 eV. The shifts of metal–metal bonds in GaSe and InSe had the right sign and were 33% too small, but are too few for a test. No shift at a vacancy or a hydride was checked.", "series": "XPS shifts: oxygen vacancies in amorphous InGaZnO₄ (cooled at 3 K/ps)", "cell": {"name": "cell 5, site 112", "atoms_with_no_defect": "In24 Ga24 Zn24 O96", "side_Å": 12.88, "film's_density_g/cm³": 5.88}, "charge": "0", "metals_about_the_vacant_site_in_the_perfect_film": "In2GaZn", "atoms_within_4_Å_of_the_defect_or_described_below,_by_their_numbers_in_this_cell,_xyz_in_Å": "the vacant site: 0.00 0.00 0.00; Zn 62: 0.59 -1.36 0.34; In 2: -1.60 -0.01 0.97; Ga 41: 0.64 0.62 -1.86; O 104: 1.88 -0.43 -0.89; O 80: -1.09 2.10 1.19; O 112: 1.31 2.30 -1.04; O 117: -1.05 1.67 -2.07; In 1: 0.86 2.72 1.00; O 165: -0.32 -1.08 -2.83; O 97: 0.56 -3.05 -0.81; O 85: -0.54 0.18 3.16; O 130: 1.99 1.51 2.14; O 95: -3.29 0.19 -0.38; O 94: 0.75 -2.59 1.93; Ga 34: -2.87 1.33 -1.71; Ga 31: 1.23 0.57 3.50; O 143: -2.69 -1.57 2.28; Ga 38: 0.30 -2.80 -2.66; O 121: 1.20 0.90 -3.63; Zn 68: 3.81 -0.25 -1.02; In 6: -0.76 -1.94 3.39", "about_this_form": ["In r²SCAN this form's highest filled level lies 0.3 to 0.7 eV under the conduction edge. ", "The film doesn't go back once this defect is undone, so its changes include a lasting rearrangement."], "atoms": [{"line": "O 1s of atom 121", "is": "the most changed O within 4 Å", "neighbours_(and_how_many_O_each_metal_has)": "Ga at 1.88 Å (4 O), Ga at 1.88 Å (5 O), In at 2.07 Å (5 O)", "from_the_defect_Å": 3.93, "in_the_perfect_film": "Ga at 1.87 Å (4 O), Ga at 1.95 Å (6 O), In at 2.07 Å (5 O)", "moved_from_there_Å": 0.21, "initial-state_shift_in_r²SCAN_eV": 0.08, "of_which_the_change_from_the_perfect_film_eV": 0.31, "shift_with_the_hole_eV": {"r²SCAN": 0.23, "LAK": 0.26, "HSE06": 0.25}}, {"line": "In 3d of atom 2", "is": "a metal with a share of the trapped electrons", "neighbours": "O at 2.17, 2.18, 2.32, 2.37 and 2.44 Å; nearest metal Zn at 2.65 Å", "from_the_defect_Å": 1.87, "in_the_perfect_film": "O at 2.09, 2.14, 2.19, 2.19, 2.29 and 2.32 Å; nearest metal Zn at 2.93 Å", "moved_from_there_Å": 0.34, "s_electrons_gained_in_r²SCAN": 0.14, "initial-state_shift_in_r²SCAN_eV": -0.18, "of_which_the_change_from_the_perfect_film_eV": -0.13, "shift_with_the_hole_eV": {"r²SCAN": -0.8, "LAK": -0.81, "HSE06": -0.91}}, {"line": "Zn 2p of atom 62", "is": "a metal with a share of the trapped electrons", "neighbours": "O at 2.01, 2.02 and 2.04 Å; nearest metal In at 2.65 Å", "from_the_defect_Å": 1.52, "in_the_perfect_film": "O at 1.96, 2.02, 2.03, 2.10 and 2.30 Å; nearest metal Zn at 2.76 Å", "moved_from_there_Å": 0.63, "s_electrons_gained_in_r²SCAN": 0.09, "initial-state_shift_in_r²SCAN_eV": 0.68, "of_which_the_change_from_the_perfect_film_eV": 0.58, "shift_with_the_hole_eV": {"r²SCAN": -0.02, "LAK": -0.07, "HSE06": -0.06}}], "other_atoms_within_4_Å": {"columns": "the atom (and its neighbours), its distance from the defect in Å, its initial-state shift in r²SCAN, and the change in that from the perfect film, in eV", "rows": ["Ga 41 (5 O, was 6 O) 2.06 0.39 0.29", "O 104 (GaZn2, was Ga2Zn2) 2.13 -0.10 -0.14", "O 80 (In2Zn, was In2GaZn) 2.65 -0.78 -0.27", "O 112 (In3Ga) 2.85 0.43 0.02", "O 117 (InGa2) 2.85 0.40 0.19", "In 1 (5 O) 3.02 0.20 0.20", "O 165 (Ga3) 3.05 0.33 0.20", "O 97 (Ga2Zn2) 3.20 0.85 0.24", "O 85 (In2GaZn) 3.21 -0.31 -0.28", "O 130 (InGaZn) 3.29 0.36 0.05", "O 95 (InGaZn) 3.31 -0.33 -0.09", "O 94 (In2Zn2) 3.32 -0.29 0.18", "Ga 34 (4 O) 3.60 -0.01 0.08", "Ga 31 (4 O) 3.76 -0.06 -0.15", "O 143 (In3Ga) 3.86 -0.01 -0.06", "Ga 38 (4 O) 3.87 0.39 0.40", "Zn 68 (4 O) 3.95 0.53 0.27", "In 6 (5 O) 3.98 -0.24 -0.01"]}, "initial-state_shifts_in_r²SCAN_of_the_cell's_95_O": {"mean_change_from_the_perfect_film_of_the_12_within_4_Å_eV": 0.03, "greatest_eV": {"here": 0.86, "at_the_same_sites_in_the_perfect_film": 0.79}, "number_over_+0.8_eV": {"here": 2, "at_the_same_sites_in_the_perfect_film": 0}}, "mean_seconds_for_one_hole_on_16_vCPUs,_with_the_last_two_starting_from_r²SCAN's_orbitals": {"the start in PBEsol": 262, "r²SCAN": 474, "LAK": 705, "HSE06": 3071}, "run_times": ["r²SCAN ground state, with core levels and field gradients, in VASP, 2 runs (167 to 168 atoms): 863 to 1,006 s each on 16 vCPUs (AMD EPYC).", "single points with a core hole in r²SCAN, then LAK, then HSE06, in VASP, 3 runs (167 atoms): 3,752 to 5,875 s each on 16 vCPUs (AMD EPYC, Intel Xeon).", "LAK ground state, with core levels and field gradients, in VASP (167 atoms): 1,212 s on 16 vCPUs (AMD EPYC).", "HSE06 ground state, with core levels and field gradients, in VASP (167 atoms): 5,668 s on 16 vCPUs (Intel Xeon)."]}